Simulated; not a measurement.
{"formula": "MgHgCd2Se4", "space_group": "I-42m", "property": "point defect", "of": {"defect": "Hg on Cd's site"}, "method": {"name": "HSE06 supercell at one k-point, with the atoms held where r²SCAN+rVV10 left them after a search in PBEsol, and corrected for its size", "program": "VASP 6.6.1, with our DFT code for the band gap and the permittivities, and pydefect 0.10.1 for the correction", "known_error": "This sort of defect wasn't checked systematically, but donors' levels deeper than 0.1 eV were 0.3 eV from measured ones on average, and anion vacancies' 0.5 eV."}, "notes": ["Charges from +2 to −2 were calculated, in a supercell of 48 atoms whose images lie 11.3 Å apart. There, at one k-point, VASP relaxed 14 defect structures with PBEsol, and then, with r²SCAN+rVV10, the best at each charge that the defect held. A relaxation stops, often at its first step in the second functional, once it is predicted to gain under 4 meV more in the first or 8 meV in the second, and that gain is counted. One that runs out of steps may have up to 50 meV left. The size correction (after Kumagai and Oba) uses a static permittivity of 10.7 to 11.7 by axis.", "An electron that might trap itself beside it wasn't sought. Only the nearest neighbours are listed, so longer bonds may be left out.", "The remaining notes are on the crystal's structure and ground state.", "Without spin–orbit coupling, a narrow gap in r²SCAN+rVV10 of a compound of Sb, Te, Hg or Tl can be too wide as well as too narrow.", "With spin–orbit coupling a gap in r²SCAN+rVV10 is usually too narrow, so it needn't be nearer the real one than the gap without."], "values": {"host_band_gap_eV": 1.61, "stable_charges": [0], "transition_levels": []}, "structure": {"cell": {"a": 6.058, "c": 12.169}, "sites": [["Mg", "2a", 0, 0, 0], ["Hg", "2b", 0, 0, 0.5], ["Cd", "4d", 0, 0.5, 0.25], ["Se", "8i", 0.2423, 0.2423, 0.1232]], "relaxed_in": "r²SCAN+rVV10", "starting_structure": "a calculated one from the Alexandria database"}, "ground_state": {"method": "r²SCAN+rVV10", "program": "our DFT code", "energy_above_hull_meV_per_atom": 18, "magnetic_order": "none"}, "notes_on_the_results": {"notes": ["VASP then ran HSE06 on two of the defect's structures and on the perfect cell, with the atoms held. Those are the states that were stable in r²SCAN or might become so, and the hybrid hasn't tested any other charge. The valence-band top is the perfect cell's highest level, moved by r²SCAN's step from its k-point to the true top, and the gap of 1.6 eV is HSE06's by our DFT code. These values leave out spin–orbit coupling, which narrows the ground state's gap by 0.10 eV.", "The defect is neutral at every Fermi level, with no level found in the gap. No positive state was found to be stable in the gap (though the crossing (+1/0) lies only 0.24 eV inside the valence band). No negative state was found to be stable in the gap.", "Counting from the valence-band top, the study from r²SCAN+rVV10's energies, in the same gap, has no level in the gap.", "At a charge of 0, it has 4 Se at 2.66 Å, where Cd had 4 Se at 2.64 Å."]}, "run_times": {"this_property": ["Our DFT code, r²SCAN single point, 2 runs (8 atoms): 10 s (75 k-points) and 16 s (200 k-points) on 4 vCPUs (Intel Xeon).", "Our DFT code, r²SCAN single point with band energies, 3 runs (8 atoms, 75 k-points): from 11 s (bands at 3 k-points) to 28 s (bands at 49 k-points) on 4 vCPUs (Intel Xeon), summing to 54 s.", "Our DFT code, HSE06 single point (8 atoms, 75 k-points): 32 s on 16 vCPUs (Intel Xeon).", "Our DFT code, r²SCAN DFPT Γ-point phonons, permittivity and Born charges with their ground state (8 atoms, 5×5×5 k-mesh, 10×10×10 k-mesh for the field's response in a reduced basis): 21 min on 16 vCPUs (Intel Xeon).", "pydefect, finite-size charge corrections, 16 runs: 2 to 3 s each on 4 vCPUs (AMD EPYC), summing to 35 s.", "Its runs, timed or not, include those on the perfect crystal, and the semilocal search for the defect's structures."]}}